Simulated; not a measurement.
{"step": "CH2N* → CH2* + N*", "face": "CoSi₂(111)", "about": "Part of a network of reactions for the thermal atomic layer deposition of CoSi2 on itself. The slab was cut from the crystal at rev-vdW-DF2's lattice (a = 5.349 Å), and is 10.7 Å thick, with its lowest 50% of atoms held and Si outermost. In rev-vdW-DF2 it had the lowest surface energy of 18 endings of 9 low-index faces that aren't polar, each in its smallest cell, at chemical potentials midway between those of the film's equilibria with its two neighbouring solids. In rev-vdW-DF2's tests of this slab with Cl, CO and an adatom, a finer k-mesh than the energies' moved an energy of adsorption by up to 0.02 eV (1.6%), a wider cell (where the site was the same) by 0.01 eV (1.2%), and more held layers by 0.09 eV (7.5%), where the percentages are of those energies' mean size.", "method": "Plane-wave PAW DFT in our DFT code. rev-vdW-DF2 made the structures and vibrations, from starts that learned potentials proposed, and r²SCAN+rVV10, optB88-vdW and RPBE are single points on those structures. optB88-vdW is close kin to rev-vdW-DF2, so their agreement shows little, and RPBE has no dispersion, so it binds large fragments too weakly. A star marks what is adsorbed. Each fragment is alone in its cell on a clean face, where a film that grows is crowded and rough. Energies are electronic, with no zero-point energy unless they say so. The slab is Co36Si72, with its lowest 54 atoms held, in a cell of 1.12 nm² by 27.5 Å, with a dipole correction. Its k-mesh is 2×2 shifted for structures and 3×3 shifted for energies, which are extrapolated from a Gaussian smearing of 0.2 eV. Each energy had a search for lower electronic states. rev-vdW-DF2's also tested for a magnet, and the other methods have spin only where it found one. Wavenumbers are with the slab held still, so by the reduced mass the stretch of a bond to one of its atoms is too low, by up to about half where that atom is much the lighter. Reactants and products are each at their lowest found, and apart, from runs that aren't among those timed here. Atoms count as bonded within 1.22 times the sum of their covalent radii plus 0.1 Å, and hollows of different stacking aren't told apart.", "search": "The learned potential PET-MAD began 18 scans and 40 guesses with the bonds half made, and refined the lowest, which it also tried at 24 other places. Another learned potential climbed from 32 copies of the lowest tops. DFT tried 2 of the lowest paths, and a lower one may exist. Moves between sites and conformers are taken to be faster than the step. One calculator jumped between all these structures, which is the likely cause of any warning on its trajectory's energy.", "known_errors": ["Against 15 barriers of small molecules on Ru, Rh, Ir and NiAl, derived from measurements (three are those of functionals that match molecular beams, one of them RPBE), the mean absolute error was 0.41 eV (46% of the mean size) in rev-vdW-DF2, 0.50 (55%) in r²SCAN+rVV10, 0.35 (39%) in optB88-vdW and 0.16 (18%) in RPBE. On average rev-vdW-DF2 put the 7 from the gas 0.56 eV (77%) too low, the 5 splittings on the surface 0.29 eV (31%) too low and the 3 recombinations 0.28 eV (22%) too high. In rev-vdW-DF2, 29 differences between them of over 0.2 eV (0.87 on average) were 58% off, and 86% had the right sign. So rev-vdW-DF2 missed our pass mark (0.2 eV and 25%, with differences under 50% off and 85% right in sign). RPBE met it. Trends between faces are barely tested. No measured case had a halogen, a precursor or a large ligand, or was on Mo or a silicide.", "A random 162 steps were searched again on PET-MAD alone, about three times as hard and from another seed. In rev-vdW-DF2 its top was over 0.1 eV lower (about 14% of a typical barrier) in 24, and that much higher in 11. Only 10 of the lower ones were converged saddles that lead to the products, and those were at most 0.5 eV lower.", "As a test of the program alone, VASP made r²SCAN+rVV10 single points on the same structures for 1099 steps of smaller fragments without spin. Its barriers differed from our DFT code's by a mean 0.004 eV (0.6% of their mean size), and by at most 0.03."], "outcome": "The top is a saddle that was converged on DFT's forces, with a negative curvature along its mode. DFT relaxations from its two sides gave the structures before and after it. Those could stop at 0.05 eV/Å, so either may be a shelf and no true minimum.", "top_above_the_reactants_eV": {"rev-vdW-DF2": 1.87, "r²SCAN+rVV10": 1.93, "optB88-vdW": 1.87, "RPBE": 2.0, "range": "0.13 eV, 7% of their mean size (0.06 eV without RPBE)"}, "reaction_energy_eV": {"rev-vdW-DF2": 0.74, "r²SCAN+rVV10": 0.61, "optB88-vdW": 0.73, "RPBE": 1.03, "range": "0.42 eV, 54% of their mean size (0.13 eV without RPBE)", "signs": "agree"}, "rates": {"about": "By transition-state theory, at kT/h over the highest in free energy of the top and the two sides, with no tunnelling, diffusion or count of equivalent paths. Where two fragments meet, a constant is per site, and is to be multiplied by both coverages. The adsorbate's atoms vibrate harmonically on a rigid slab, with imaginary modes and those under 50 cm⁻¹ raised to that, which understates the entropy of what is loosely bound.", "°C": [200, 300, 400], "forward": {"rev-vdW-DF2_zero_point_change_to_the_top_eV": -0.08, "rev-vdW-DF2_prefactor_over_the_top_at_300_°C_per_s": "3.0e+12", "log10_rate_constant_per_s": {"rev-vdW-DF2": [-6.6, -3.3, -0.9], "r²SCAN+rVV10": [-7.2, -3.8, -1.3], "optB88-vdW": [-6.6, -3.3, -0.9], "RPBE": [-8.0, -4.4, -1.9], "range": [1.4, 1.1, 1.0], "range_without_RPBE": [0.6, 0.5, 0.4]}}, "backward": {"rev-vdW-DF2_zero_point_change_to_the_top_eV": -0.03, "rev-vdW-DF2_prefactor_over_the_top_at_300_°C_per_s": "6.0e+12", "log10_rate_constant_per_s": {"rev-vdW-DF2": [0.9, 3.0, 4.5], "r²SCAN+rVV10": [-1.1, 1.4, 3.1], "optB88-vdW": [0.9, 3.0, 4.5], "RPBE": [2.7, 4.5, 5.8], "range": [3.8, 3.1, 2.7], "range_without_RPBE": [2.0, 1.6, 1.4]}}}, "in_rev-vdW-DF2": {"apart": {"CH2N*": "N to 1 Co and 1 Si", "CH2*": "C to 1 Co and 1 Si", "N*": "N to 2 Co and 2 Si"}, "along_the_path": {"before": {"eV_against_the_top_on_the_structures_mesh": -1.56, "parting_C1–N4_Å": 1.36, "bonded": "C to 1 Co; N to 1 Co and 1 Si"}, "top": {"eV_against_the_top_on_the_structures_mesh": 0.0, "parting_C1–N4_Å": 2.29, "bonded": "C to 1 Co and 1 Si; N to 1 Co and 1 Si"}, "after": {"eV_against_the_top_on_the_structures_mesh": -0.95, "parting_C1–N4_Å": 3.1, "bonded": "C to 1 Co and 1 Si; N to 2 Co and 2 Si"}}, "at_the_top": {"bonds_to_the_slab_Å": {"C1–Si(s)": [1.85], "C1–Co(s)": [2.1], "N4–Si(s)": [1.7], "N4–Co(s)": [1.88]}, "own_bonds_Å": {"C1–H2": 1.09, "C1–H3": 1.1}, "bader_charge_e": -2.0, "bader_charges_e": {"C1": -0.82, "H2": 0.05, "H3": 0.06, "N4": -1.3}, "work_function_eV": {"clean": 5.15, "with_it": 5.03}, "d_band_centre_of_the_bonded_atoms_when_clean_eV": -1.26, "largest_move_of_a_slab_atom_Å": 0.37, "wavenumbers_cm-1": "226i 156 315 380 573 663 695 777 863 1333 2991 3082", "structure_Å": "C1 0.00 0.00 1.38; H2 0.27 0.87 1.98; H3 -0.51 -0.78 1.96; N4 -2.19 0.49 0.95; Co(s) -0.91 0.54 -0.43; Si(s) 1.12 -0.62 0.05; Si(s) -2.94 -0.84 0.19"}}, "notes_on_the_results": {"doubts": ["N* moves an atom of the slab by 0.81 Å, so it doesn't simply lie on the face as that was cut."]}, "run_times": ["a search for a fragment's poses with the learned potential PET-MAD (112 atoms): 313 s on 16 vCPUs (AMD EPYC).", "a search for a step's saddles with the learned potential PET-MAD (112 atoms): 1,367 s on 16 vCPUs (AMD EPYC).", "rev-vdW-DF2 search for a saddle and its ends in our DFT code, with the learned potential PET-MAD choosing the steps, 2 runs (112 atoms): 657 to 967 s each on 16 vCPUs (AMD EPYC).", "rev-vdW-DF2 relaxation of a slab in our DFT code (108 atoms): 32 s on 16 vCPUs (AMD EPYC).", "rev-vdW-DF2 single point on a slab in our DFT code, with a search for lower electronic states, 3 runs (108 to 112 atoms): 19 to 426 s each on 16 vCPUs (AMD EPYC).", "r²SCAN+rVV10 single point on a slab in our DFT code, with a search for lower electronic states, 2 runs (108 to 112 atoms): 115 to 251 s each on 16 vCPUs (AMD EPYC).", "optB88-vdW single point on a slab in our DFT code, with a search for lower electronic states, 2 runs (108 to 112 atoms): 45 to 68 s each on 16 vCPUs (AMD EPYC).", "RPBE single point on a slab in our DFT code, with a search for lower electronic states, 2 runs (108 to 112 atoms): 34 to 53 s each on 16 vCPUs (AMD EPYC).", "searches for saddles and their ends with a learned potential, and not DFT (112 atoms): 24 s on one shared H100.", "rev-vdW-DF2 force constants of an adsorbate by finite differences in our DFT code (112 atoms): 461 s on 16 vCPUs (AMD EPYC)."]}